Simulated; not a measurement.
{"formula": "Hf2Ga3", "space_group": "P4/m", "property": "plasma frequency and Fermi velocity", "method": {"name": "r²SCAN", "program": "The DFT code and BoltzTraP2 26.3.1", "known_error": "In our tests on 28 metals, its plasma frequencies missed the measured ones by 13% in the median and were mostly too high, most of all in the magnets Fe and FeSn, at 1.7 and 2.6 times the measured."}, "notes": ["BoltzTraP2 interpolated the bands from 416 irreducible k-points. The sums over the Fermi surface are at 300 K, without spin–orbit coupling. The plasma frequency is Drude's, unscreened. All electrons are taken to have one mean free path λ, which isn't calculated. Correlations that make electrons heavier are left out."], "structure": {"cell": {"a": 6.551, "c": 4.119}, "sites": [["Hf", "4j", 0.1946, 0.367, 0], ["Ga", "1a", 0, 0, 0], ["Ga", "1d", 0.5, 0.5, 0.5], ["Ga", "4k", 0.1034, 0.6795, 0.5]], "relaxed_in": "r²SCAN", "starting_structure": "a calculated one from the Alexandria database"}, "values": {"plasma_frequency_eV": 3.94, "rms_fermi_velocity_1e5_m_per_s": 4.87, "resistivity_times_mean_free_path_1e-16_ohm_m2": 16.7, "lowest_plasma_frequency_eV": 3.35, "highest_plasma_frequency_eV": 4.21, "resistivity_times_mean_free_path_along_best_axis_1e-16_ohm_m2": 15.7, "resistivity_times_mean_free_path_along_worst_axis_1e-16_ohm_m2": 19.0}, "ground_state": {"method": "r²SCAN", "program": "dft", "energy_above_hull_meV_per_atom": 67, "magnetic_order": "none"}, "notes_on_the_results": {"notes": ["The plasma frequency is 4.21 eV in the ab plane and 3.35 along c, with a root mean square of 3.94. On their own k-mesh, these sums have 0.44 states per eV and atom at the Fermi level.", "The resistivity times λ is 15.7 × 10⁻¹⁶ Ω m² in the ab plane and 19.0 along c, with a harmonic mean of 16.7.", "The remaining notes are on the crystal's structure and ground state.", "The crystal lies 67 meV per atom above another structure of this formula, a measured one (COD 1522706) in space group Fdd2."]}, "run_times": {"this_property": ["r²SCAN single point with band energies (10 atoms, 250 k-points, bands at 63 k-points): 31 s on 4 vCPUs (Intel Xeon).", "r²SCAN single point with band energies, 4 runs (10 atoms, 250 k-points): from 6 s (bands at 156 k-points) to 32 s (bands at 320 k-points) on 16 vCPUs, summing to 63 s.", "BoltzTraP2, band interpolation and Boltzmann transport, 3 runs (10 atoms, 5 bands): from 6 s (156 irreducible k-points) to 7 s (63 irreducible k-points) on 4 vCPUs (AMD EPYC), summing to 19 s.", "Together these used 20 vCPU-minutes."]}}